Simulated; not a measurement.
{"formula": "Bi4Ge3O12", "space_group": "I-43d", "property": "the band gap in LAK, TASK, mTASK or HLE17, semilocal stand-ins for a hybrid", "method": {"name": "a meta-GGA made for gaps, starting from the crystal as relaxed in r²SCAN", "program": "VASP 6.6.1", "settings": {"functional": "HLE17"}, "run_in": "HLE17", "in_general": "Each meta-GGA is self-consistent on the ground state's structure and magnetic order, without spin–orbit coupling. Against measured gaps, our mean signed errors for s–p semiconductors and for insulators over 4.5 eV were: TASK +0.1 and −0.5 eV, mTASK +0.4 and +0.5, LAK −0.2 and −2.4, HLE17 −0.3 and −1.7, and r²SCAN −0.6 and −2.5. All were low for oxides with empty d shells, and TASK averaged −0.7 in oxides and fluorides. VASP gives the levels, and our own scripts find the band edges. Any check in GPAW calls Libxc through a wrapper of our own for LAK and HLE17, and makes some of its PAW files afresh.", "caveats": ["HLE17's authors scaled its exchange and correlation empirically, partly to match semiconductors' measured band gaps, and this crystal may have been among those used."]}, "structure": {"cell": {"a": 10.543}, "sites": [["Bi", "16c", 0.0865, 0.0865, 0.0865], ["Ge", "12a", 0.375, 0, 0.25], ["O", "48e", 0.0383, 0.1238, 0.6804]], "relaxed_in": "r²SCAN", "starting_structure": "a measured one from the Crystallography Open Database"}, "values": {"band_gap_in_HLE17_in_eV": 4.39, "excess_of_the_least_direct_gap_over_the_band_gap_in_HLE17_in_eV": 0.05}, "notes_on_the_results": {"notes": ["Band gap in HLE17, by VASP, on the structure that r²SCAN gave: 4.39 eV, indirect, from H to a point near k = (0.53, 0, 0). At their nearest, the two edges' k-points lie 0.28 Å⁻¹ apart. The least direct gap is 4.44 eV, at a point near k = (0.8, 0, 0). Here k is in the reciprocal axes of the conventional cell.", "Band gap in r²SCAN itself, by our DFT code in the ground state: 4.18 eV, indirect, from H to a point near k = (0.73, 0.07, 0)."]}, "run_times": {"this_calculation": ["VASP, HLE17 ground state and band-edge search (38 atoms, 3×3×3 k-mesh): 48 min on 16 vCPUs (AMD EPYC)."]}}